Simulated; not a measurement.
{"formula": "HfNb2Al", "space_group": "P4/mmm", "property": "relaxed structure and formation energy", "method": {"name": "r²SCAN", "program": "dft", "known_error": "On alloys and other crystals with few anions or none in our tests, it missed measured formation enthalpies by 0.05 eV per atom and volumes by 1.5% on average. Its competing phases and elements may have used any of our builds. Put on one zero, their energies agreed within 0.13 meV per atom in nine of ten, but about one magnetic run in fifty ended in another state."}, "notes": ["A learned potential took the relaxation's first steps, and DFT finished it. No distortion of lower symmetry was looked for, except any that an order of spins or orbitals brings, so the crystal may be unstable against one.", "The values with spin–orbit coupling rest on a further run, with no atom moved. All the others leave it out.", "The hull is built from a list of measured and predicted phases of these elements, in the same method. Most of those were relaxed by a learned potential and then loosely by DFT, which in a few left the potential's cell as it was.", "In our tests the cohesive energies of 22 transition metals missed by 0.4 eV per atom on average, and a compound carries its elements' errors in proportion.", "The states at the Fermi level are averaged over about 0.1 eV.", "The formation energy is relative to hcp Hf, bcc Nb and fcc Al.", "Our list of phases has no other structure of this formula, so none was compared."], "caution": "Some of these results are doubtful; see the notes after them.", "values": {"formation_energy_eV_per_atom": -0.205, "energy_above_hull_meV_per_atom": 64, "cohesive_energy_eV_per_atom": 5.91, "band_gap_eV": 0.0, "states_at_fermi_level_per_eV_per_atom": 0.94, "unenhanced_sommerfeld_coefficient_mJ_per_K2_per_mol_of_atoms": 2.22, "density_g_per_cm3": 8.85, "volume_Å3_per_atom": 18.35, "magnetic_order": "none", "formation_energy_with_spin_orbit_eV_per_atom": -0.209, "band_gap_with_spin_orbit_eV": 0.0, "states_at_fermi_level_with_spin_orbit_per_eV_per_atom": 0.95, "dimensions_of_bonding": 3, "is_polar": false, "nearest_neighbours_Å": {"Hf–Al": 2.83, "Nb–Nb": 2.83}, "neighbours": {"Hf": "4 Al at 2.83 Å and 8 Nb at 3.04 Å [cuboctahedron]", "Nb": "4 Nb at 2.83 Å, 4 Hf at 3.04 Å and 4 Al at 3.04 Å [cuboctahedron]", "Al": "4 Hf at 2.83 Å and 8 Nb at 3.04 Å [cuboctahedron]"}, "lowest_mixture_of_other_formulas": [{"formula": "Hf2Nb2Al3", "space_group": "P6/mmm", "share_of_atoms": 0.583, "formation_energy_eV_per_atom": -0.462, "structure_is_by_analogy": true}, {"formula": "Nb", "share_of_atoms": 0.333}, {"formula": "Hf", "share_of_atoms": 0.083}], "energy_above_that_mixture_meV_per_atom": 64}, "structure": {"cell": {"a": 4.003, "c": 4.581}, "sites": [["Hf", "1a", 0, 0, 0], ["Nb", "2e", 0, 0.5, 0.5], ["Al", "1c", 0.5, 0.5, 0]], "relaxed_in": "r²SCAN", "before_relaxation": {"source": "a calculated one from the Alexandria database", "space_group": "P4/mmm", "cell": {"a": 4.029, "c": 4.568}, "sites": [["Hf", "1a", 0, 0, 0], ["Nb", "2e", 0, 0.5, 0.5], ["Al", "1c", 0.5, 0.5, 0]]}}, "notes_on_the_results": {"notes": ["In a separate calculation of its elastic constants at 0 K, a strain lowered the structure's energy, so it came out mechanically unstable. These values are for it undistorted.", "No lower state came from starting with parallel or opposed spins."]}, "run_times": {"relaxation_and_ground_state": ["The learned potential PET-MAD, first guess at the structure, which DFT may not use (4 atoms): 16 s on 4 vCPUs (AMD EPYC).", "r²SCAN single point, 17 runs: from 6 s (4 atoms, 500 k-points, light settings) to 25 s (8 atoms, 250 k-points, spin-polarised, light settings) on 4 vCPUs (Intel Xeon), summing to 3.9 min.", "r²SCAN relaxation (4 atoms, 490 k-points, 6 steps): 15 s on 4 vCPUs (Intel Xeon).", "r²SCAN relaxation (4 atoms, 2,880 k-points, 4 steps): 13 s on 16 vCPUs (Intel Xeon).", "r²SCAN single point with band energies (4 atoms, 588 k-points, bands at 250 k-points): 14 s on 4 vCPUs (Intel Xeon).", "r²SCAN single point with density of states (4 atoms, 2,000 k-points): 24 s on 4 vCPUs (Intel Xeon).", "r²SCAN+SOC single point with density of states (4 atoms, 2,000 k-points): 20 s on 16 vCPUs (Intel Xeon).", "Together these used 29 vCPU-minutes."]}}